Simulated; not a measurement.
{"title": "HF breaking the Si–O back bond of (*O)₃Si(OSi(CH₃)₃), with H₂O as the proton's relay, on amorphous SiO₂ with 2.1 OSiMe₃ and 2.1 OH per nm², at site 1", "sort": "cleavage of a back bond", "process": "chemical etching, by neutral molecules or atoms in a vacuum, with no ions, light or solvent", "equation": "(*O)₃Si(OSi(CH₃)₃) + HF(g) + H₂O(g) → (*O)₂SiF(OSi(CH₃)₃) + *OH + H₂O(g)", "notation": "A star marks an atom that is bound to the rest of the solid, a dot a dangling bond, and (g) one molecule or atom in the gas.", "surface": "amorphous SiO₂ with 2.1 OSiMe₃ and 2.1 OH per nm². The values are those of this slab's site 1 alone, and a glass's other sites can differ widely, even with the same formula.", "molecules": ["HF, hydrogen fluoride", "H₂O, water"], "series": [{"series": "A molecule breaks one of a surface atom's bonds (the etchant: HF; the surface: amorphous SiO₂ with 2.1 OSiMe₃ and 2.1 OH per nm²; the site: 1; the bond: to *O (a back bond); the atom's end groups: (OSi(CH₃)₃); the atom's bonds to the solid: 3)", "what_changes": "the proton's relay", "here": "H₂O"}], "method": {"slab": "The slab was cut from a glass that the learned potential PET-MAD-S 1.6 quenched from the melt, and that r²SCAN+rVV10 relaxed to zero stress. Its lower part is held, and the cut bonds there are capped with H or OH. That potential chose which silanols to condense, and annealed the top, and r²SCAN+rVV10 then chose among several forms. SiMe₃ took the place of H in half of the silanols. For this record DFT relaxed all but the 34 held atoms of the slab's 137 (Si₃₂C₉H₃₆O₆₀), in a periodic cell of 12.05 by 12.04 Å at 91° (1.45 nm²) that is 27.5 Å high. The cell's sides and the held atoms' places were set beforehand, with our DFT code, another plane-wave PAW code.", "dft": "Plane-wave PAW DFT in VASP 6.6.1, with a cutoff of 500 eV, the Γ point alone, Gaussian smearing of 0.01 eV and a dipole correction. Each gas is one molecule in a box, at the same cutoff. The PAW datasets are VASP's C_GW_new, F_GW_new, H_GW, O_GW_new and Si, whose projectors are applied in real space on slabs. Structures were converged on r²SCAN+rVV10's own forces, to 0.03 eV/Å unless a doubt says otherwise, by our optimiser, in which a learned potential only chooses the next point. Each energy is then a single point from a fresh start, with its total moment held at a whole number. Where a closed shell on a slab had orbitals that polarise easily, or a narrow gap, a start with opposed moments was tried too, and a triplet if that won, if the gap was narrow or, in r²SCAN+rVV10, if one atom had filled and empty levels close together. A molecule with a small gap was tried at other total moments. Other methods began from r²SCAN+rVV10's moments, and on a slab kept an open shell's total. The lowest state is given, and that search can miss a lower one. The values in HSE06-D3(BJ), rev-vdW-DF2 and RPBE are such single points on r²SCAN+rVV10's structures, and not those methods' own minima or saddles. RPBE has no dispersion term, so can put a state that dispersion binds, as it does a large adsorbed molecule, far too high. Short launches in RPBE start each run, seed its spins, and print the charges of r²SCAN+rVV10's orbitals, which they then hold still. Their energies and forces, of which VASP can warn, aren't used. HSE06's exact exchange is on VASP's coarser grid (PRECFOCK = Fast), which by an estimate puts about 1% of such cases off by 0.02 to 0.05 eV, or over 10% of a small value.", "search": "Paths were searched with the potential PET-MAD (PET-MAD-S 1.6, learned from r²SCAN without spin), with D3(BJ) added. From 3 choices of reacting atoms it relaxed 249 poses with the bonds half made, tried to climb from 36 of them to saddles, and drove the bonds from 16 other starts, and found 39 paths, repeats included. 9 of the lowest paths were then tried in DFT. The record gives one that runs downhill from the gas if there is one, and otherwise the lowest, preferring those without side reactions. Each saddle has a negative curvature in DFT, and was followed down on both sides. A lower path, or another reaction altogether, may exist. Any barrier between the gas and the path's start wasn't searched for in DFT. Beside those counts, a second search from 40 new starts, with another learned potential, offered DFT two further paths. The path that is given came from it. The lowest product was also sought by a second search, from new starts. Adsorbed forms were then sought again, by 234 relaxations on PET-MAD, this time also keeping those in which a proton passes to a base. DFT relaxed none of the new forms.", "clusters": "A value “on a cluster” is the slab's in HSE06-D3(BJ), plus the named method's less HSE06-D3(BJ)'s on H9FO5Si2, which is cut from each structure around the reacting atoms, with H on its 6 cut bonds. A gas is its own cluster. Those runs are PySCF's, all-electron and scalar-relativistic (X2C), with density fitting and no counterpoise correction. The functionals are in x2c-TZVPPall with added diffuse functions, and the VV10 and rVV10 terms are evaluated on densities that were converged without them. CCSD(T) is on restricted Hartree–Fock orbitals in x2c-TZVPPall, with a frozen core, and without the empty natural orbitals that MP2 and HSE06 hardly fill. MP2 adds those orbitals and the step to x2c-QZVPPall with diffuse functions, without extrapolating. Whatever the cluster leaves out, such as most of a molecule's binding by dispersion, stays the hybrid's. As a test of the cut, the change from r²SCAN+rVV10 to HSE06-D3(BJ) in the reaction energy differs by 0.09 eV between cluster and slab, or 36% of that value. In six steps of deposition, ωB97M-V's values on a cluster lay a mean 0.07 eV (6%) from its values on the whole slab in our DFT code, mostly binding more, and 0.19 eV (25%) for one adsorption.", "zero_point_terms": "They are harmonic, from the vibrations of 11 atoms at and around the reacting bonds, with all the others held. DFT's are from central differences of 0.03 Å, which soften the turning of an X–H, so that a free H₂'s or HF's reads up to about 200i cm⁻¹. "}, "known_errors": ["Where 17 saddles from the same search were set against experiments, mostly for small molecules on silicon and metals, r²SCAN+rVV10's energy from the gas was off by 0.38 eV on average (70% of their mean size), and too low in 16. Against seven measured activation energies of eliminations from silanes, halodisilanes and germanes in the gas, r²SCAN+rVV10 with zero-point terms was off by 0.18 eV on average (8%), and missed our mark on the changes between like reactions (0.28 eV off, or about 100% of their mean size). On those molecules ωB97M-V (7%) and CCSD(T) (5%) met our marks. The highest step of one atom's removal didn't predict the measured activation energies of eight whole etches of Si and SiO₂, and missed our mark. Three of those, all by halogens or their atoms, had a stage for which no path to a stable product was found, and the other five were off by 0.8 eV on average (about 80%). These checks, and any counts of repeated searches, are from calculations in our DFT code, another code. The quickest 26 of 28 steps that were searched afresh in both codes had the same sort of outcome, though in one a search found only a part of the path. Their r²SCAN+rVV10 barriers and other energies differed by a mean 0.018 eV (under 2%), and by at most 0.05 eV but for two reaction energies (0.13 and 0.28 eV), whose searches probably found different products. The other 2 weren't compared.", "In a random 44 steps with a whole barrier, a harder search from another seed moved that by a mean 0.04 eV (3%), and lowered no highest saddle by over 0.05 eV, but in two it found only a barrier 0.3 or 0.5 eV (5 or 48%) higher. Of eight with a partial or stray path, it lowered one by 1.05 eV (75% of those barriers' mean). Of 11 with no barrier, it gave a saddle in one. ", "Energies are electronic ones, extrapolated to no smearing, with no zero-point, thermal or entropy terms and no spin–orbit coupling. They hold for this slab and coverage, and the slab's size wasn't varied for this case.", "A lower adsorbed form may still lie nearby. "], "doubts": ["This is one patch of 1.5 nm² of one glass, whose sites differ from each other and from other patches'. It has strained small rings, and hollows about 5 Å deep.", "Some of these results are doubtful; see the notes after them."], "reacting_bonds": {"mechanism_searched": "The reacting Si atom gains F, and the O atom from which it parts gains H. The proton goes by way of H₂O, which takes it and gives up one of its own.", "site_and_mechanism": "by a relay", "bonds_to_form": ["Si79–F138", "O140–H139", "O70–H141"], "bonds_to_break": ["F138–H139", "O140–H141", "Si79–O70"]}, "outcome": "One saddle was found on the path. The step's largest rise is from the path's start to the products apart.", "values": [{"quantity": "barrier, for a part of the step", "definition": "The energy of the saddle less that of the path's start.", "eV": {"r²SCAN+rVV10": 0.88, "CCSD(T) on a cluster": 1.16, "HSE06-D3(BJ)": 1.09, "rev-vdW-DF2": 0.91, "RPBE": 1.55, "ωB97M-V on a cluster": 1.07}, "agreement": "The slab's 3 methods with dispersion span 0.21 eV, or 24% of r²SCAN+rVV10's value.", "zero_point_term_to_add_eV": {"r²SCAN+rVV10": -0.04}}, {"quantity": "saddle's energy from the gas, for a part of the step", "definition": "The energy of the saddle less that of the reactants apart. It's negative where the saddle lies below the gas's level.", "eV": {"r²SCAN+rVV10": -0.32, "CCSD(T) on a cluster": 0.17, "HSE06-D3(BJ)": 0.03, "rev-vdW-DF2": -0.16, "RPBE": 1.22, "ωB97M-V on a cluster": 0.03}, "agreement": "The slab's 3 methods with dispersion lie on both sides of zero, and span 0.35 eV, or 109% of r²SCAN+rVV10's value. RPBE, without dispersion, has the opposite sign to r²SCAN+rVV10. CCSD(T) on a cluster has the opposite sign to r²SCAN+rVV10.", "zero_point_term_to_add_eV": {"r²SCAN+rVV10": 0.15}}, {"quantity": "reverse barrier, for a part of the step", "definition": "The energy of the saddle less that of the path's end.", "eV": {"r²SCAN+rVV10": 0.42, "CCSD(T) on a cluster": 0.64, "HSE06-D3(BJ)": 0.54, "rev-vdW-DF2": 0.43, "RPBE": 1.03, "ωB97M-V on a cluster": 0.56}, "agreement": "The slab's 3 methods with dispersion span 0.12 eV, or 29% of r²SCAN+rVV10's value.", "zero_point_term_to_add_eV": {"r²SCAN+rVV10": -0.04}}, {"quantity": "largest rise", "definition": "Each method's own largest rise from one state to a later one, between the reactants and the products, among the states that it calculated. In r²SCAN+rVV10 it's from the path's start to the products apart. In r²SCAN+rVV10 its surface after the step lies 1.27 eV above the lowest product found, so a better way to the gas may need up to that much less.", "eV": {"r²SCAN+rVV10": 0.95, "CCSD(T) on a cluster": 1.16, "HSE06-D3(BJ)": 1.09, "rev-vdW-DF2": 0.93, "RPBE": 1.55, "ωB97M-V on a cluster": 1.07}, "agreement": "The slab's 3 methods with dispersion span 0.16 eV, or 17% of r²SCAN+rVV10's value.", "zero_point_term_to_add_eV": {"r²SCAN+rVV10": -0.1}}, {"quantity": "adsorption energy", "definition": "The energy of the path's start less that of the reactants apart. It's negative where the gas binds, before it reacts. Only places near the reacting sites were searched.", "eV": {"r²SCAN+rVV10": -1.21, "CCSD(T) on a cluster": -0.98, "HSE06-D3(BJ)": -1.06, "rev-vdW-DF2": -1.08, "RPBE": -0.34, "ωB97M-V on a cluster": -1.04}, "agreement": "The slab's 3 methods with dispersion agree on the sign, and span 0.15 eV, or 12% of r²SCAN+rVV10's value. RPBE, without dispersion, has the same sign as r²SCAN+rVV10.", "zero_point_term_to_add_eV": {"r²SCAN+rVV10": 0.18}}, {"quantity": "reaction energy", "definition": "The energy of the products apart less that of the reactants apart. It's negative where the step releases energy. The surface after was relaxed from this path's end, and may not be in its lowest form.", "eV": {"r²SCAN+rVV10": -0.25, "CCSD(T) on a cluster": -0.07, "HSE06-D3(BJ)": -0.07, "rev-vdW-DF2": -0.15, "RPBE": 0.32, "ωB97M-V on a cluster": -0.1}, "agreement": "The slab's 3 methods with dispersion agree on the sign, and span 0.18 eV, or 72% of r²SCAN+rVV10's value. RPBE, without dispersion, has the opposite sign to r²SCAN+rVV10.", "zero_point_term_to_add_eV": {"r²SCAN+rVV10": 0.09}}, {"quantity": "reaction energy to the lowest product found", "definition": "The same equation's energy, to the lowest product of a separate search over sites and conformers, which a learned potential proposed and DFT relaxed. No path to that product was calculated. This case's series take this value. Its route or site: by a relay. In it O68 is bonded to H141 and Si62; Si79 is bonded to F138, O96, O80 and O70; F138 is bonded to Si79; H141 is bonded to O68.", "eV": {"r²SCAN+rVV10": -1.52, "HSE06-D3(BJ)": -1.39, "rev-vdW-DF2": -1.42, "RPBE": -1.66}, "agreement": "The slab's 3 methods with dispersion agree on the sign, and span 0.13 eV, or 9% of r²SCAN+rVV10's value. RPBE, without dispersion, has the same sign as r²SCAN+rVV10."}, {"quantity": "reaction energy before anything leaves", "definition": "The energy of the path's end less that of the reactants apart.", "eV": {"r²SCAN+rVV10": -0.74, "CCSD(T) on a cluster": -0.47, "HSE06-D3(BJ)": -0.51, "rev-vdW-DF2": -0.59, "RPBE": 0.19, "ωB97M-V on a cluster": -0.53}, "agreement": "The slab's 3 methods with dispersion agree on the sign, and span 0.23 eV, or 31% of r²SCAN+rVV10's value. RPBE, without dispersion, has the opposite sign to r²SCAN+rVV10.", "zero_point_term_to_add_eV": {"r²SCAN+rVV10": 0.19}}, {"quantity": "desorption energy of what leaves", "definition": "The energy of the products apart less that of the path's end. It includes the surface's relaxation afterwards, and no barrier to it was searched for. In r²SCAN+rVV10 its surface after the step lies 1.27 eV above the lowest product found, so a better way to the gas may need up to that much less.", "eV": {"r²SCAN+rVV10": 0.49, "CCSD(T) on a cluster": 0.4, "HSE06-D3(BJ)": 0.44, "rev-vdW-DF2": 0.45, "RPBE": 0.14, "ωB97M-V on a cluster": 0.43}, "agreement": "The slab's 3 methods with dispersion agree on the sign, and span 0.05 eV, or 10% of r²SCAN+rVV10's value. RPBE, without dispersion, has the same sign as r²SCAN+rVV10.", "zero_point_term_to_add_eV": {"r²SCAN+rVV10": -0.1}}], "notes": ["Where two minima follow each other on the path, the saddle between them wasn't located. They can differ in conformation or in bonding.", "No rate is given, since the barrier or the vibrations that were calculated don't support one."], "states": {"about": "All of these are r²SCAN+rVV10's, unless a key names another method. An atom's number is its place in the cell, and a bonded neighbour is any atom within about 1.3 times the sum of the covalent radii, which at a saddle can be a mere contact. Energies count from the surface before the step, with any arriving gas far away. An imaginary wavenumber is from DFT's curvature along a direction that the optimiser's model gave, so its size is roughly a lower limit. Stiff vibrations are the harmonic ones above 1300 cm⁻¹, of the atoms around the reacting bonds alone. A slab's gap and edges are those of the whole thin slab at its k-points, surface states and underside included, so they aren't the material's own. Where a molecule has no bound empty level, its LUMO is a state of its box. The dipole is the whole cell's, and is positive where its positive end is on top. Bader's charges are from VASP's smooth valence density, in basins that critic2 found, and in tests lay up to 0.23 e from those of our DFT code (about 6% of Si's, and 10% of H's). ", "in_order": [{"state": "the surface before the step", "is": "a minimum", "lengths_Å": {"Si79–O70": 1.61}, "bonded_neighbours_Å": {"O70": "Si79 1.61, Si72 1.63", "Si79": "O96 1.59, O70 1.61, O80 1.65, O68 1.65"}, "bader_charges_e": {"O70": -1.63, "Si79": 3.24}, "gap_eV": {"r²SCAN+rVV10": 5.6, "HSE06-D3(BJ)": 6.5}, "band_edges_from_the_vacuum_eV": {"r²SCAN+rVV10": {"highest_filled": -7.0, "lowest_empty": -1.4}, "HSE06-D3(BJ)": {"highest_filled": -7.68, "lowest_empty": -1.18}}, "dipole_e_Å": -0.08, "angles_deg": {"Si79–O70–Si72": 132}}, {"state": "the first arriving gas", "is": "a molecule of HF", "lengths_Å": {"F138–H139": 0.92}, "stiff_vibrations_per_cm": [4055], "bonded_neighbours_Å": {"F138": "H139 0.92", "H139": "F138 0.92"}, "bader_charges_e": {"F138": -0.77, "H139": 0.77}, "homo_lumo_gap_eV": {"r²SCAN+rVV10": 9.72, "HSE06-D3(BJ)": 10.73}}, {"state": "the second arriving gas", "is": "a molecule of H₂O", "lengths_Å": {"O140–H141": 0.96}, "stiff_vibrations_per_cm": [1629, 3778, 3882], "bonded_neighbours_Å": {"O140": "H141 0.96, H142 0.96", "H141": "O140 0.96"}, "bader_charges_e": {"O140": -1.25, "H141": 0.62}, "homo_lumo_gap_eV": {"r²SCAN+rVV10": 7.19, "HSE06-D3(BJ)": 7.95}}, {"state": "the path's start", "is": "a minimum", "energy_eV": -1.21, "lengths_Å": {"Si79–F138": 3.29, "O140–H139": 1.56, "O70–H141": 3.36, "F138–H139": 0.97, "O140–H141": 0.97, "Si79–O70": 1.62}, "stiff_vibrations_per_cm": [1644, 3058, 3592, 3680], "bonded_neighbours_Å": {"O70": "Si79 1.62, Si72 1.63", "Si79": "O96 1.61, O70 1.62, O80 1.64, O68 1.66", "F138": "H139 0.97", "H139": "F138 0.97", "O140": "H141 0.97, H142 0.97", "H141": "O140 0.97"}, "bader_charges_e": {"O70": -1.62, "Si79": 3.23, "F138": -0.84, "H139": 0.78, "O140": -1.31, "H141": 0.68, "sum over the atoms from the gas": -0.04}, "gap_eV": {"r²SCAN+rVV10": 5.66, "HSE06-D3(BJ)": 6.55}, "dipole_e_Å": -0.18}, {"state": "the saddle", "is": "a saddle", "energy_eV": -0.32, "lengths_Å": {"Si79–F138": 1.75, "O140–H139": 0.99, "O70–H141": 1.29, "F138–H139": 1.77, "O140–H141": 1.16, "Si79–O70": 1.74}, "angles_deg": {"H139–F138–Si79": 122, "O70–Si79–F138": 86, "F138–H139–O140": 131, "H141–O140–H139": 93, "O140–H141–O70": 163, "Si79–O70–H141": 111}, "stiff_vibrations_per_cm": [1608, 1618, 1770, 3376, 3449], "bonded_neighbours_Å": {"O70": "Si72 1.67, Si79 1.74", "Si79": "O80 1.65, O96 1.65, O70 1.74, O68 1.78, F138 1.75", "F138": "Si79 1.75", "H139": "O140 0.99", "O140": "H139 0.99, H142 0.99, H141 1.16", "H141": "O140 1.16"}, "bader_charges_e": {"O70": -1.56, "Si79": 3.25, "F138": -0.86, "H139": 0.7, "O140": -1.27, "H141": 0.66}, "gap_eV": {"r²SCAN+rVV10": 5.56, "HSE06-D3(BJ)": 6.39}, "dipole_e_Å": 0.31}, {"state": "intermediate 1", "is": "a minimum", "energy_eV": -0.34, "lengths_Å": {"Si79–F138": 1.7, "O140–H139": 0.97, "O70–H141": 1.08, "F138–H139": 2.04, "O140–H141": 1.42, "Si79–O70": 1.8}}, {"state": "the path's end", "is": "a minimum", "energy_eV": -0.74, "lengths_Å": {"Si79–F138": 1.58, "O140–H139": 0.96, "O70–H141": 0.98, "F138–H139": 2.45, "O140–H141": 1.82, "Si79–O70": 3.39}, "stiff_vibrations_per_cm": [1633, 3423, 3627, 3807], "bonded_neighbours_Å": {"O70": "H141 0.98, Si72 1.63", "Si79": "F138 1.58, O96 1.59, O80 1.63, O68 1.67", "F138": "Si79 1.58", "H139": "O140 0.96", "O140": "H139 0.96, H142 0.97", "H141": "O70 0.98"}, "bader_charges_e": {"O70": -1.51, "Si79": 3.25, "F138": -0.85, "H139": 0.62, "O140": -1.27, "H141": 0.69}, "gap_eV": {"r²SCAN+rVV10": 5.75, "HSE06-D3(BJ)": 6.63}, "dipole_e_Å": 0.03}, {"state": "the surface after the step", "is": "a minimum", "lengths_Å": {"Si79–F138": 1.57, "O70–H141": 0.96, "Si79–O70": 3.45}, "stiff_vibrations_per_cm": [3835], "bonded_neighbours_Å": {"O70": "H141 0.96, Si72 1.64", "Si79": "F138 1.57, O96 1.59, O80 1.63, O68 1.67", "F138": "Si79 1.57", "H141": "O70 0.96"}, "bader_charges_e": {"O70": -1.49, "Si79": 3.25, "F138": -0.84, "H141": 0.68}, "gap_eV": {"r²SCAN+rVV10": 5.75, "HSE06-D3(BJ)": 6.63}, "band_edges_from_the_vacuum_eV": {"r²SCAN+rVV10": {"highest_filled": -7.06, "lowest_empty": -1.31}, "HSE06-D3(BJ)": {"highest_filled": -7.72, "lowest_empty": -1.1}}, "dipole_e_Å": 0.01}, {"state": "the leaving gas", "is": "a molecule of H₂O", "lengths_Å": {"O140–H139": 0.96}, "stiff_vibrations_per_cm": [1633, 3775, 3878], "bonded_neighbours_Å": {"H139": "O140 0.96", "O140": "H139 0.96, H142 0.96"}, "bader_charges_e": {"H139": 0.62, "O140": -1.23}, "homo_lumo_gap_eV": {"r²SCAN+rVV10": 7.2, "HSE06-D3(BJ)": 7.96}}]}, "structures": {"about": "Positions in Å of the reacting groups and the atoms that hold them, with the vacuum along +z. The minima and saddles are r²SCAN+rVV10's. The slab is periodic in its plane, so two bonded atoms may be printed a cell apart.", "the path's start": "O68 11.68 6.19 13.30; O70 9.65 6.79 14.82; Si72 8.58 5.61 14.46; Si79 11.24 6.56 14.86; O80 12.06 7.90 15.34; O96 11.64 5.32 15.80; F138 9.73 7.25 17.69; H139 8.92 7.67 17.36; O140 7.52 8.13 16.87; H141 7.42 8.87 16.24; H142 7.21 7.34 16.39", "the saddle": "O68 11.70 6.34 13.45; O70 9.73 6.76 14.84; Si72 8.72 5.52 14.37; Si79 11.41 6.46 15.20; O80 12.30 7.83 15.48; O96 12.02 4.94 15.41; F138 10.93 6.49 16.87; H139 9.38 7.20 17.38; O140 8.62 7.54 16.85; H141 9.15 7.33 15.84; H142 7.97 6.80 16.77", "the path's end": "O68 11.94 5.94 13.77; O70 9.09 7.30 14.70; Si72 8.45 5.82 14.47; Si79 12.22 6.17 15.40; O80 12.53 7.75 15.66; O96 13.40 5.20 15.82; F138 10.97 5.85 16.31; H139 9.36 7.00 17.74; O140 8.61 7.49 17.39; H141 9.08 7.58 15.64; H142 7.97 6.81 17.12"}, "notes_on_the_results": {"doubts": ["Si79–O70 parted between intermediate 1 and the path's end, where no saddle was located, so the saddles given are those of other parts of the step."]}, "run_times": ["search for the lowest product with the learned potential PET-MAD and D3(BJ), 2 runs (139 to 142 atoms): 1,051 to 1,367 s each on 16 vCPUs (AMD EPYC).", "search for the step's paths with the learned potential PET-MAD and D3(BJ) (142 atoms): 13,907 s on 16 vCPUs (AMD EPYC).", "starts for a second search with the learned potential PET-MAD and D3(BJ) (142 atoms): 706 s on 8 vCPUs (AMD EPYC).", "searches for saddles and their ends with a learned potential, and not DFT (142 atoms): 235 s on one shared H100.", "single points on a second search's paths with the learned potential PET-MAD and D3(BJ) (142 atoms): 538 s on 4 vCPUs (AMD EPYC).", "first guesses at the step's saddles with the learned potential PET-MAD and D3(BJ) (139 atoms): 361 s on 16 vCPUs (Intel Xeon).", "relaxations with a learned potential, and not DFT (139 atoms): 67 s on one shared H100.", "checks of the proposed structures with the learned potential PET-MAD and D3(BJ) (139 atoms): 45 s on 8 vCPUs (AMD EPYC).", "search for adsorbed complexes with the learned potential PET-MAD and D3(BJ), 2 runs (142 atoms): 1,095 to 1,160 s each on 16 vCPUs (Intel Xeon).", "single points of a molecule or a capped cluster in HSE06-D3(BJ), ωB97M-V, r²SCAN+rVV10, in a triple-zeta basis, in PySCF, 8 runs (2 to 17 atoms): 10 to 170 s each on 8 vCPUs (AMD EPYC, Intel Xeon).", "CCSD(T) of a molecule or a capped cluster in a triple-zeta basis, with MP2 in a quadruple-zeta one, in PySCF, 4 runs (2 to 12 atoms): 6 to 172 s each on 8 vCPUs (AMD EPYC, Intel Xeon).", "CCSD(T) of a molecule or a capped cluster in a triple-zeta basis, with MP2 in a quadruple-zeta one, in PySCF, 4 runs (14 to 17 atoms): 119 to 512 s each on 16 vCPUs (AMD EPYC)."]}